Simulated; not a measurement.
{"title": "Electromigration barriers: the Mo vacancy on Mo3Si(100)", "crystal": {"formula": "Mo3Si", "structure": "A15", "space group": "Pm-3n (223)", "r²SCAN conventional cell's edges in Å, and its angles": [4.884, 4.884, 4.884, 90.0, 90.0, 90.0]}, "face": "An ideal cut, bare and relaxed, with no search for a reconstruction or segregation. It has Mo and Si outermost. Of this plane's 2 ideal cuts it's the lowest in r²SCAN, at the exact composition. Of the 5 densest lattice planes that were compared, this has the lowest r²SCAN surface energy, as the mean of a cut's two sides. Those cuts are all between whole layers. A face with only part of its top layer wasn't among them, and can be lower.", "method": "Plane-wave PAW DFT, in a periodic slab of 128 atoms, 8.4 Å thick, with its lowest layers held, about 15 Å of vacuum and a dipole correction, at the perfect crystal's lattice at 0 K, with no spin–orbit coupling or zero-point energy. The learned potential PET-MAD proposed the starting structures, and gives none of the values. Structures and vibrations are r²SCAN's, without spin, with 0.25 eV of Gaussian smearing and k-points about 0.23 Å⁻¹ apart. Energies are single points on an interpolated mesh that is twice as fine, extrapolated from 0.15 eV of smearing to none, each with a search for lower electronic and magnetic states at 0.32 Å⁻¹. PBEsol and RPBE take those structures, scaled to their own volumes of the crystal. The smooth cutoff's middle is 450 eV in r²SCAN and 360 eV in the others.", "lab_check": "This method missed its lab check. The main method differed from 11 measured barriers of a metal's own adatom, on faces of Al, Cu, Ir, Rh and W, by 22% on average (9 too high), and gave no value for 1 more. Our limit for passing is 20%. Vacancies, formation energies and compounds' faces are unchecked.", "our_tests": "In r²SCAN, on pure metals, larger slabs moved 47 defects' easiest barriers on average by 5% of their mean size (0.29 eV at most, and 8 by over 10%), their formation energies by 10% (0.22 eV, and 22), and 39 activation energies by 4% (0.28 eV, and 7). Denser k-points moved barriers and activation energies by under 1% on average, and δD's prefactor by up to twofold. Compounds' faces weren't tested so. A search can miss a lower form or route. ", "about": "As this defect travels it carries 1 Mo atom the other way. A migration barrier is the highest saddle of the lowest route found on which the defect advances without end, over the lowest form that has the same atoms, which needn't lie on that route. How much it carries depends on its number too, so the activation energy adds its formation energy, with atoms taken from or given to the bulk. That is an effective energy at 300 °C, with the chemical potentials that the bulk's single defects set at the exact composition. δD is its number per area in equilibrium, with its vibrations' entropy, times its diffusion coefficient and an atom's volume, on a terrace with no steps or thermal expansion. Neither δD nor the activation energy is given where it forms for under 0.15 eV in this slab, since a face with so cheap a defect wouldn't stay as it was cut. Rates are from classical harmonic transition-state theory, with the forms in equilibrium with each other, and are poor for barriers under about 0.15 eV. All methods use r²SCAN's vibrations of all the free atoms, in which any mode under 0.7 THz counts as that, but for a saddle's unstable one. Diffusion is that of a walk on the listed hops. A hop with no prefactor of its own takes that of r²SCAN's limiting one, and a form with no vibrations of its own takes the entropy of r²SCAN's lowest. The walk's count of parallel paths can be threefold off. The temperatures stand for a working chip, an accelerated test and the hottest step in making its wiring, at zero pressure. The current's force isn't calculated here. Lengths are in Å, volumes in Å³, charges in e and moments in μB. Bader charges are rough, and are left out where the program found their basins unstable.", "search": {"about": "The potential tried hops of near atoms of either element into an empty site, and of two in a chain where one alone fell back. The defect had to stay within about 5 Å across, with at most three further misplaced atoms or empty sites, and no deeper than 1.6 Å. It sought no saddle over 7 eV. r²SCAN screened the likely hops by single points, and refined the lowest routes by climbing-image elastic bands.", "on the potential": {"forms": 10, "elastic bands": 42}, "in r²SCAN": {"single points": 8, "relaxations": 2, "elastic bands": 3}}, "supercell": [[9.7678, -9.7678, 0.0], [9.7678, 9.7678, 0.0], [0.0, 0.0, 24.0]], "top layers of the clean face, in r²SCAN": {"Si": {"mean Bader charge": -0.59}, "Mo": {"mean Bader charge": 0.18}}, "forms, with energies over each method's lowest": [{"form": 1, "energy, eV": {"r²SCAN": 0.0, "PBEsol": 0.0, "RPBE": 0.0}, "in r²SCAN": {"parts": [{"part": "Mo vacancy", "site's depth under the top": 0.1, "neighbours": {"Mo": "1 at 2.16, 1 at 2.46, 2 at 2.84, 2 at 2.87", "Si": "1 at 2.54, 2 at 2.79"}, "neighbours in the perfect cell": {"Mo": "1 at 2.41, 1 at 2.48, 4 at 2.86", "Si": "1 at 2.59, 2 at 2.73"}, "neighbours' mean Bader charges": {"Mo": 0.25, "Si": -0.62}}], "structure": {"elements, in order": "Si8Mo32Si24Mo63", "positions": [[2.442, 2.442, 7.721], [7.3259, -2.442, 7.721], [7.3259, 2.442, 7.721], [7.3259, 7.3259, 7.721], [12.2098, -2.442, 7.721], [12.2098, 2.442, 7.721], [2.442, -2.442, 7.721], [7.3259, -7.3259, 7.721], [9.7678, -7.3259, 6.5], [3.6629, 0.0, 7.721], [1.221, 0.0, 7.721], [9.7678, -7.3259, 8.942], [4.8839, -2.442, 6.5], [8.5468, -4.8839, 7.721], [6.1049, -4.8839, 7.721], [4.8839, -2.442, 8.942], [4.8839, 2.442, 6.5], [8.5468, 0.0, 7.721], [6.1049, 0.0, 7.721], [4.8839, 2.442, 8.942], [14.6518, -2.442, 6.5], [8.5468, 4.8839, 7.721], [6.1049, 4.8839, 7.721], [14.6518, -2.442, 8.942], [9.7678, -2.442, 6.5], [13.4308, -4.8839, 7.721], [10.9889, -4.8839, 7.721], [9.7678, -2.442, 8.942], [9.7678, 2.442, 6.5], [13.4308, 0.0, 7.721], [10.9889, 0.0, 7.721], [9.7678, 2.442, 8.942], [9.7678, 7.3259, 6.5], [13.4308, 4.8839, 7.721], [10.9889, 4.8839, 7.721], [9.7678, 7.3259, 8.942], [14.6518, 2.442, 6.5], [18.3147, 0.0, 7.721], [15.8728, 0.0, 7.721], [14.6518, 2.442, 8.942], [-0.0053, 0.0034, 10.1068], [2.442, 2.39, 12.5578], [-0.0661, -0.0151, 14.9008], [4.8843, -4.8832, 10.1126], [7.3364, -2.4477, 12.5178], [4.8718, -4.8664, 14.9528], [4.8893, 0.0034, 10.1068], [7.3339, 2.4331, 12.5216], [4.9501, -0.015, 14.9009], [4.8884, 4.8837, 10.1085], [7.3154, 7.3201, 12.5178], [4.8899, 4.8682, 14.9493], [9.7634, -4.8841, 10.1085], [12.2098, -2.4514, 12.5371], [9.7619, -4.8997, 14.9493], [9.7722, -0.0006, 10.113], [12.2098, 2.4513, 12.5313], [9.7829, -0.0006, 14.9423], [9.7674, 4.8847, 10.1126], [2.442, -2.44, 12.5491], [9.78, 4.9014, 14.9529], [14.6474, -0.0006, 10.113], [7.318, -7.3348, 12.5216], [14.6369, -0.0006, 14.9423], [2.442, 1.2238, 10.1008], [12.2098, -6.1118, 10.1258], [9.7731, -7.3323, 11.4529], [3.679, -0.0145, 12.5187], [1.205, -0.0146, 12.5187], [9.7958, -7.3248, 13.9718], [12.2098, -6.1013, 14.762], [7.3254, -3.6594, 10.1063], [7.3331, -1.2265, 10.103], [4.8802, -2.4367, 11.4544], [8.558, -4.8922, 12.522], [6.0943, -4.8862, 12.5229], [4.9032, -2.4312, 13.975], [7.326, -3.6905, 14.7983], [7.3484, -1.2191, 14.7952], [7.3328, 1.2245, 10.1047], [7.3263, 3.6556, 10.1074], [4.8787, 2.4355, 11.4529], [8.5656, -0.0058, 12.5185], [6.113, -0.0017, 12.5095], [4.8561, 2.4431, 13.9719], [7.3322, 1.1987, 14.7969], [7.3083, 3.6695, 14.7899], [7.3263, 6.1084, 10.1062], [17.0865, -1.2265, 10.103], [14.6435, -2.4515, 11.4594], [8.5575, 4.8817, 12.5229], [6.0938, 4.8757, 12.5219], [14.6356, -2.4586, 13.9876], [7.3259, 6.0773, 14.7983], [17.0713, -1.2191, 14.7952], [12.2098, -3.6639, 10.1028], [12.2098, -1.2284, 10.1095], [9.7762, -2.4515, 11.4594], [13.4375, -4.9055, 12.5198], [10.9822, -4.9055, 12.5198], [9.7841, -2.4586, 13.9876], [12.2099, -3.7292, 14.8124], [12.2099, -1.2135, 14.8124], [12.2098, 1.2242, 10.108], [12.2098, 3.6609, 10.1119], [9.7748, 2.4465, 11.4562], [13.4347, -0.0001, 12.5206], [10.985, -0.0001, 12.5206], [9.7747, 2.4521, 13.9792], [12.2098, 1.2265, 14.8025], [12.2099, 3.7106, 14.8113], [12.2098, 6.1081, 10.1097], [2.442, -1.2208, 10.1259], [9.7717, 7.3312, 11.4544], [13.438, 4.9003, 12.5288], [10.9817, 4.9003, 12.5288], [9.7485, 7.3365, 13.975], [12.2098, 6.1768, 14.8023], [2.4421, -0.9488, 14.6951], [17.0868, 1.2245, 10.1047], [7.3256, -6.1123, 10.1074], [14.6449, 2.4465, 11.4562], [18.3067, -0.0017, 12.5094], [15.8541, -0.0058, 12.5185], [14.645, 2.4521, 13.9792], [17.0875, 1.1987, 14.797], [7.3435, -6.0983, 14.7899]]}}}, {"form": 2, "energy, eV": {"r²SCAN": 1.9, "PBEsol": 1.87, "RPBE": 1.79}, "in r²SCAN": {"parts": [{"part": "Mo vacancy", "site's depth under the top": 1.0}]}}], "hops, with energies likewise": [{"hop": 1, "from form": 1, "to form": 1, "moves": ["Mo goes 1.9 Å, from Mo's site to Mo's site"], "saddle, eV": {"r²SCAN": 0.33, "PBEsol": 0.35, "RPBE": 0.31}}, {"hop": 2, "from form": 1, "to form": 1, "moves": ["Mo goes 2.45 Å, from Mo's site to Mo's site"], "saddle, eV": {"r²SCAN": 1.58, "PBEsol": 1.53, "RPBE": 1.44}, "r²SCAN Vineyard prefactor from form 1, THz": 120.0}, {"hop": 3, "from form": 1, "to form": 2, "moves": ["Mo goes 2.82 Å, from Mo's site to Mo's site"], "saddle, eV": {"r²SCAN": 2.97, "PBEsol": 2.95, "RPBE": 2.76}, "r²SCAN Vineyard prefactor from form 1, THz": 20.0}], "directions": {"along [001]": {"the hops in one period of r²SCAN's route, each in some orientation and sense": [2, 1], "limiting hop": {"r²SCAN": 2, "PBEsol": 2, "RPBE": 2}, "migration barrier, eV": {"r²SCAN": 1.58, "PBEsol": 1.53, "RPBE": 1.44, "spread": "0.13 eV, or 9% of their mean size"}, "activation energy, with its formation, eV": {"r²SCAN": 2.43, "PBEsol": 2.51, "RPBE": 2.21, "spread": "0.30 eV, or 13% of their mean size"}, "rates": {"r²SCAN unstable mode, i THz": 3.2, "r²SCAN Vineyard prefactor from form 1, in the fixed cell, THz": 120.0, "log10 of the passages over one such saddle each way, per second, over the number of defects in the lowest form": {"100 °C": {"r²SCAN": -7.2, "PBEsol": -6.6, "RPBE": -5.4, "spread": 1.8}, "300 °C": {"r²SCAN": 0.2, "PBEsol": 0.6, "RPBE": 1.4, "spread": 1.2}, "400 °C": {"r²SCAN": 2.3, "PBEsol": 2.6, "RPBE": 3.3, "spread": 1.0}}}, "log10 of the defect's own diffusion coefficient at 300 °C, in cm²/s": {"r²SCAN": -14.7, "PBEsol": -14.3, "RPBE": -13.5}, "log10 of δD, in cm³/s": {"100 °C": {"r²SCAN": -40.5, "PBEsol": -41.6, "RPBE": -37.5, "spread": 4.1}, "300 °C": {"r²SCAN": -29.0, "PBEsol": -29.7, "RPBE": -27.1, "spread": 2.6}, "400 °C": {"r²SCAN": -25.9, "PBEsol": -26.5, "RPBE": -24.2, "spread": 2.3}}, "limiting saddle, in r²SCAN": {"moving atoms": [{"element": "Mo", "off the straight line": 0.0, "neighbours": {"Si": "1 at 2.35", "Mo": "2 at 2.60"}, "Bader charge": 0.04}], "structure": {"elements, in order": "Si8Mo32Si24Mo63", "positions": [[2.442, 2.442, 7.721], [7.3259, -2.442, 7.721], [7.3259, 2.442, 7.721], [7.3259, 7.3259, 7.721], [12.2098, -2.442, 7.721], [12.2098, 2.442, 7.721], [2.442, -2.442, 7.721], [7.3259, -7.3259, 7.721], [9.7678, -7.3259, 6.5], [3.6629, 0.0, 7.721], [1.221, 0.0, 7.721], [9.7678, -7.3259, 8.942], [4.8839, -2.442, 6.5], [8.5468, -4.8839, 7.721], [6.1049, -4.8839, 7.721], [4.8839, -2.442, 8.942], [4.8839, 2.442, 6.5], [8.5468, 0.0, 7.721], [6.1049, 0.0, 7.721], [4.8839, 2.442, 8.942], [14.6518, -2.442, 6.5], [8.5468, 4.8839, 7.721], [6.1049, 4.8839, 7.721], [14.6518, -2.442, 8.942], [9.7678, -2.442, 6.5], [13.4308, -4.8839, 7.721], [10.9889, -4.8839, 7.721], [9.7678, -2.442, 8.942], [9.7678, 2.442, 6.5], [13.4308, 0.0, 7.721], [10.9889, 0.0, 7.721], [9.7678, 2.442, 8.942], [9.7678, 7.3259, 6.5], [13.4308, 4.8839, 7.721], [10.9889, 4.8839, 7.721], [9.7678, 7.3259, 8.942], [14.6518, 2.442, 6.5], [18.3147, 0.0, 7.721], [15.8728, 0.0, 7.721], [14.6518, 2.442, 8.942], [-0.0045, -0.0011, 10.1164], [2.442, 2.442, 12.4098], [-0.0083, 0.0193, 14.9482], [4.8799, -4.8829, 10.1159], [7.3259, -2.442, 12.5204], [4.8624, -4.8637, 14.9523], [4.8885, -0.0011, 10.1164], [7.3574, 2.442, 12.5297], [4.8925, 0.019, 14.9482], [4.8885, 4.885, 10.1164], [7.3259, 7.3259, 12.5203], [4.8925, 4.8648, 14.9482], [9.7633, -4.8829, 10.1164], [12.2098, -2.4652, 12.5625], [9.7595, -4.9032, 14.9482], [9.7719, -0.0011, 10.1159], [12.2098, 2.442, 12.5389], [9.7893, -0.0202, 14.9523], [9.7719, 4.885, 10.1159], [2.442, -2.4187, 12.5625], [9.7893, 4.9042, 14.9523], [14.6478, -0.0011, 10.1159], [7.2943, -7.3259, 12.5297], [14.6303, -0.0203, 14.9523], [2.442, 1.22, 10.085], [12.2098, -6.104, 10.085], [9.7442, -7.3259, 11.4316], [3.6718, 0.0306, 12.5451], [1.2122, 0.0307, 12.5451], [9.7566, -7.3259, 13.9029], [12.2092, -7.3258, 14.763], [7.3196, -3.6574, 10.1084], [7.3322, -1.2265, 10.1084], [4.8723, -2.427, 11.4608], [8.545, -4.8907, 12.5256], [6.0866, -4.8782, 12.5282], [4.8908, -2.4132, 13.9835], [7.3205, -3.6809, 14.8062], [7.3314, -1.203, 14.8061], [7.3345, 1.2257, 10.1089], [7.3345, 3.6582, 10.1089], [4.9074, 2.442, 11.4318], [8.5652, -0.0058, 12.5282], [6.1067, 0.0069, 12.5256], [4.8949, 2.4419, 13.903], [7.3275, 1.1959, 14.8053], [7.3275, 3.6881, 14.8053], [7.3322, 6.1104, 10.1084], [17.0874, -1.2265, 10.1084], [14.6402, -2.4569, 11.4608], [8.5652, 4.8897, 12.5282], [6.1068, 4.8771, 12.5256], [14.6586, -2.4708, 13.9835], [7.3314, 6.087, 14.8061], [17.0883, -1.203, 14.8062], [12.2098, -3.6696, 10.1347], [12.2098, -1.2243, 10.1129], [9.7795, -2.457, 11.4608], [13.4397, -4.9146, 12.545], [10.98, -4.9146, 12.545], [9.7611, -2.4708, 13.9836], [12.2099, -3.9453, 14.7387], [12.2098, -1.2955, 14.8141], [12.2098, 1.2205, 10.1143], [12.2098, 3.6634, 10.1143], [9.785, 2.442, 11.4598], [13.4327, -0.0198, 12.5334], [10.9869, -0.0198, 12.5334], [9.7814, 2.442, 13.9873], [12.2098, 1.199, 14.8133], [12.2098, 3.6849, 14.8133], [12.2098, 6.1082, 10.1128], [2.442, -1.2143, 10.1347], [9.7795, 7.3409, 11.4608], [13.4327, 4.9037, 12.5334], [10.9869, 4.9037, 12.5334], [9.7611, 7.3548, 13.9836], [12.2098, 6.1795, 14.8141], [2.442, -0.9387, 14.7388], [17.0851, 1.2257, 10.1089], [7.3173, -6.1096, 10.1089], [14.6346, 2.442, 11.4598], [18.3129, 0.0068, 12.5256], [15.8545, -0.0057, 12.5282], [14.6381, 2.4419, 13.9874], [17.092, 1.1958, 14.8053], [7.3242, -6.0797, 14.8053]]}}}, "across [001]": {"the hops in one period of r²SCAN's route, each in some orientation and sense": [3, 3], "limiting hop": {"r²SCAN": 3, "PBEsol": 3, "RPBE": 3}, "migration barrier, eV": {"r²SCAN": 2.97, "PBEsol": 2.95, "RPBE": 2.76, "spread": "0.22 eV, or 7% of their mean size"}, "activation energy, with its formation, eV": {"r²SCAN": 3.83, "PBEsol": 3.93, "RPBE": 3.52, "spread": "0.40 eV, or 11% of their mean size"}, "rates": {"r²SCAN unstable mode, i THz": 3.0, "r²SCAN Vineyard prefactor from form 1, in the fixed cell, THz": 20.0, "log10 of the passages over one such saddle each way, per second, over the number of defects in the lowest form": {"100 °C": {"r²SCAN": -26.8, "PBEsol": -26.5, "RPBE": -23.9, "spread": 2.9}, "300 °C": {"r²SCAN": -12.8, "PBEsol": -12.6, "RPBE": -10.9, "spread": 1.9}, "400 °C": {"r²SCAN": -8.9, "PBEsol": -8.7, "RPBE": -7.3, "spread": 1.6}}}, "log10 of the defect's own diffusion coefficient at 300 °C, in cm²/s": {"r²SCAN": -27.7, "PBEsol": -27.5, "RPBE": -25.8}, "log10 of δD, in cm³/s": {"100 °C": {"r²SCAN": -60.2, "PBEsol": -61.5, "RPBE": -56.0, "spread": 5.5}, "300 °C": {"r²SCAN": -42.1, "PBEsol": -42.9, "RPBE": -39.4, "spread": 3.5}, "400 °C": {"r²SCAN": -37.1, "PBEsol": -37.8, "RPBE": -34.8, "spread": 3.0}}, "limiting saddle, in r²SCAN": {"moving atoms": [{"element": "Mo", "off the straight line": 0.22, "neighbours": {"Si": "1 at 2.49, 1 at 2.50", "Mo": "1 at 2.50, 1 at 2.54, 1 at 2.61"}, "Bader charge": 0.16}], "structure": {"elements, in order": "Si8Mo32Si24Mo63", "positions": [[2.442, 2.442, 7.721], [7.3259, -2.442, 7.721], [7.3259, 2.442, 7.721], [7.3259, 7.3259, 7.721], [12.2098, -2.442, 7.721], [12.2098, 2.442, 7.721], [2.442, -2.442, 7.721], [7.3259, -7.3259, 7.721], [9.7678, -7.3259, 6.5], [3.6629, 0.0, 7.721], [1.221, 0.0, 7.721], [9.7678, -7.3259, 8.942], [4.8839, -2.442, 6.5], [8.5468, -4.8839, 7.721], [6.1049, -4.8839, 7.721], [4.8839, -2.442, 8.942], [4.8839, 2.442, 6.5], [8.5468, 0.0, 7.721], [6.1049, 0.0, 7.721], [4.8839, 2.442, 8.942], [14.6518, -2.442, 6.5], [8.5468, 4.8839, 7.721], [6.1049, 4.8839, 7.721], [14.6518, -2.442, 8.942], [9.7678, -2.442, 6.5], [13.4308, -4.8839, 7.721], [10.9889, -4.8839, 7.721], [9.7678, -2.442, 8.942], [9.7678, 2.442, 6.5], [13.4308, 0.0, 7.721], [10.9889, 0.0, 7.721], [9.7678, 2.442, 8.942], [9.7678, 7.3259, 6.5], [13.4308, 4.8839, 7.721], [10.9889, 4.8839, 7.721], [9.7678, 7.3259, 8.942], [14.6518, 2.442, 6.5], [18.3147, 0.0, 7.721], [15.8728, 0.0, 7.721], [14.6518, 2.442, 8.942], [-0.0232, 0.0217, 10.0892], [2.492, 2.4947, 12.4227], [-0.195, -0.2718, 15.1187], [4.8863, -4.8815, 10.1103], [7.3294, -2.4444, 12.519], [4.9169, -4.8787, 14.943], [4.8785, 0.0019, 10.1233], [7.3333, 2.4288, 12.5241], [4.9372, -0.0421, 14.9326], [4.8853, 4.8833, 10.1079], [7.3252, 7.3165, 12.519], [4.8859, 4.8807, 14.9318], [9.7651, -4.9077, 10.103], [12.2097, -2.4328, 12.5273], [9.7722, -4.9158, 14.8921], [9.7679, 0.0048, 10.111], [12.2142, 2.4494, 12.5306], [9.7766, -0.004, 14.9422], [9.7662, 4.8771, 10.1103], [2.4446, -2.4402, 12.5614], [9.7798, 4.8554, 14.9454], [14.65, -0.0013, 10.1107], [7.3308, -7.3157, 12.5123], [14.6577, 0.0286, 14.9461], [2.447, 1.2157, 10.0935], [12.2169, -6.0935, 10.0877], [9.7597, -7.3411, 11.5387], [3.6517, 0.0119, 12.5592], [1.1864, -0.0419, 12.4276], [11.2086, -8.2916, 14.4506], [12.2304, -6.0268, 14.7469], [7.324, -3.6558, 10.0997], [7.3291, -1.2228, 10.1051], [4.8763, -2.4313, 11.4559], [8.5624, -4.8849, 12.4988], [6.0964, -4.8815, 12.5119], [4.8998, -2.4437, 13.9843], [7.3541, -3.6865, 14.7901], [7.3389, -1.224, 14.7986], [7.3253, 1.2212, 10.1053], [7.3251, 3.6537, 10.1042], [4.892, 2.4364, 11.4663], [8.5572, -0.0016, 12.5202], [6.095, 0.0004, 12.524], [4.7972, 2.4078, 14.0026], [7.3136, 1.1958, 14.7997], [7.2839, 3.6519, 14.7868], [7.3242, 6.1014, 10.1062], [17.0902, -1.2326, 10.1064], [14.6512, -2.4442, 11.4546], [8.5567, 4.8663, 12.5185], [6.0926, 4.8699, 12.5194], [14.6367, -2.4437, 13.9858], [7.3334, 6.055, 14.795], [17.0165, -1.2573, 14.7958], [12.2058, -3.6495, 10.0983], [12.2068, -1.2187, 10.1084], [9.7689, -2.4319, 11.4463], [13.438, -4.8705, 12.5077], [10.9755, -4.8679, 12.4931], [9.777, -2.4511, 13.9703], [12.173, -3.6527, 14.8112], [12.2278, -1.1884, 14.7976], [12.2133, 1.2287, 10.1082], [12.2108, 3.6607, 10.1088], [9.7703, 2.4394, 11.4571], [13.4352, 0.0059, 12.5224], [10.9805, 0.0096, 12.5201], [9.7648, 2.4347, 13.9803], [12.2119, 1.2461, 14.8066], [12.2384, 3.7283, 14.7972], [12.2103, 6.104, 10.1125], [2.4425, -1.2339, 10.1115], [9.7613, 7.3023, 11.4398], [13.4401, 4.9012, 12.5257], [10.984, 4.882, 12.5206], [9.7725, 7.2754, 13.9582], [12.2202, 6.1567, 14.8125], [2.3911, -0.9358, 14.7564], [17.0873, 1.2209, 10.1118], [7.3243, -6.1057, 10.1064], [14.6511, 2.4476, 11.4533], [18.3169, 0.0152, 12.5404], [15.8581, -0.0015, 12.5116], [14.6698, 2.4511, 13.9666], [17.142, 1.1927, 14.7688], [7.3471, -6.1069, 14.774]]}}}}, "for reference, copper's vacancy on (111), calculated alike": {"migration barrier, eV": {"r²SCAN": 0.74, "PBEsol": 0.75, "RPBE": 0.63}, "activation energy, with its formation, eV": {"r²SCAN": 1.61, "PBEsol": 1.68, "RPBE": 1.35}}, "run_times": ["r²SCAN relaxation of the crystal, and its stresses in each functional, in the DFT code (8 atoms): 29 s on 16 vCPUs (AMD EPYC).", "r²SCAN relaxation of the clean face in the DFT code (16 atoms): 18 s on 16 vCPUs (AMD EPYC).", "r²SCAN relaxation, 3 runs (127 to 128 atoms): 112 to 198 s each on 16 vCPUs (AMD EPYC, Intel Xeon).", "r²SCAN single point, with a search for lower electronic states, in the DFT code (128 atoms): 869 s on 16 vCPUs (AMD EPYC).", "PBEsol single point, with a search for lower electronic states, in the DFT code (128 atoms): 265 s on 16 vCPUs (AMD EPYC).", "RPBE single point, with a search for lower electronic states, in the DFT code (128 atoms): 346 s on 16 vCPUs (AMD EPYC).", "r²SCAN vibrations in the DFT code, 4 runs (127 to 128 atoms): 60 to 1,120 s each on one H200.", "search for forms and paths on a learned potential (127 atoms): 409 s on 16 vCPUs (AMD EPYC).", "r²SCAN single points on proposed structures in the DFT code, 2 runs (127 atoms): 147 to 491 s each on 16 vCPUs (AMD EPYC).", "r²SCAN climbing-image elastic band in the DFT code, 3 runs (127 atoms): 35 to 42 s each on one H200.", "r²SCAN single point, with a search for lower electronic states, in the DFT code, 4 runs (127 atoms): 35 to 49 s each on one H200.", "PBEsol single point, with a search for lower electronic states, in the DFT code, 5 runs (127 atoms): 16 to 26 s each on one H200.", "RPBE single point, with a search for lower electronic states, in the DFT code, 5 runs (127 atoms): 17 to 25 s each on one H200.", "r²SCAN single point, with a search for lower electronic states, in the DFT code (127 atoms): 39 s on one H100."]}